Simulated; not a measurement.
{"formula": "Rb4Pa3NpO12", "space_group": "Im-3m", "property": "magnetic ground state among collinear orders", "method": {"name": "r²SCAN", "program": "dft", "known_error": "On compounds of Ce, Yb and the actinides in our tests, it told rightly whether a magnet has a net moment or is an antiferromagnet in 29 of 41, and gave moments to 30 of 43 that have no magnetic order."}, "notes": ["The moments are spins alone, and a site's is that within a sphere whose radius is about 0.4 of its atom's shortest bond.", "A label such as O2 counts that element's sites, in the structure's order.", "The values with spin–orbit coupling rest on a further run, with no atom moved and the spins started along c. All the others leave it out. A small change in an actinide's spin doesn't show that the coupling matters little.", "Few compounds of Pa have been made, so a missing competing phase is likelier than usual.", "A partly filled 5f shell has several states in r²SCAN, and a calculation can end in one that is up to 0.1 eV per atom above the lowest, with another gap and another ranking of the magnetic orders.", "The moments on neptunium are the spins alone, without the orbital moment, which opposes the spin and is usually as large or larger. The real moments on neptunium, and their order, may be quite different, or they may vanish.", "r²SCAN puts the filled 5f levels of neptunium too high and the empty ones too low, so the real gap may be much wider than r²SCAN's, as it was by 1.5 to 2 eV in our tests of three dioxides.", "With spin–orbit coupling a gap in r²SCAN is usually too narrow, so it needn't be nearer the real one than the gap without."], "caution": "Some of these results are doubtful; see the notes after them.", "structure": {"cell": {"a": 8.735}, "sites": [["Rb", "8c", 0.25, 0.25, 0.25], ["Pa", "6b", 0, 0.5, 0.5], ["Np", "2a", 0, 0, 0], ["O", "12d", 0.25, 0, 0.5], ["O", "12e", 0.2481, 0, 0]], "relaxed_in": "r²SCAN", "starting_structure": "a calculated one from the Alexandria database"}, "values": {"magnetic_order": "antiferromagnetic", "kind_of_order_is_decided_in_this_method": true, "net_moment_μB_per_formula_unit": 0.0, "site_moments_μB": {"Np": [1.83, -1.83], "O2": [0.05, -0.05, 0.0]}, "with_spin_orbit": {"sizes_of_spin_moments_μB": {"Np": 1.71}}, "without_it_on_the_same_k_points": {"sizes_of_spin_moments_μB": {"Np": 1.83}}, "list_of_orders_from_another_structure_or_filling": [{"order": "the ground state's order (spins opposed in half of the Np–Np pairs at 7.56 Å)", "energy_meV_per_magnetic_atom": -425}, {"order": "parallel spins", "energy_meV_per_magnetic_atom": 0}, {"order": "spins opposed in all of the Np–Np pairs at 7.56 Å", "energy_meV_per_magnetic_atom": 0.8}, {"order": "no moments", "energy_meV_per_magnetic_atom": 223}]}, "ground_state": {"method": "r²SCAN", "program": "dft", "energy_above_hull_meV_per_atom": 13}, "notes_on_the_results": {"notes": ["By their coarse meshes of k-points, the list's energies can be several meV off.", "Spins are opposed in half of the Np–Np pairs at 7.56 Å and in 2/3 at 8.74 Å. The spins form alternating (110) layers, 6.2 Å apart. With its spins parallel, the net moment is 2.00 μB per formula unit, which counts the spin outside the spheres too.", "This is the lowest state found from eight collinear starts. The list's distances and energies, per Np, are from rougher runs with fewer k-points, on the structure to which parallel spins first relaxed. With the two compared states relaxed and with the full k-points, this state lies 1.0 meV per Np below parallel spins. In the list, the states at 0 and +0.8 are metals.", "Parallel spins gain 484 meV per Np on leaving the crystal's symmetry, under which the electrons share a degenerate level's orbitals equally. That comes from filling some of those orbitals rather than others, together with the distortion, and mostly from the filling if the atoms hardly move. The comparison of the orders allows for it.", "Spin–orbit coupling, which the search of orders leaves out, splits an f shell's levels by itself, so the real crystal may gain nothing by distorting.", "In its magnetic order, a distortion strains the crystal by up to 0.2% and shifts atoms by up to 0.08 Å, which is averaged out in the structure that is given. Before that averaging, Np has 6 O (4 at 2.12 and 2 at 2.25 Å).", "The list is from before parallel spins gained 484 meV per Np, so its differences hold much of that gain, and aren't couplings of the spins.", "The ground state's band edges weren't searched for again with spin–orbit coupling, so its gap with that may be too wide."]}}